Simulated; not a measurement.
{"material": "amorphous Si₃₉Y₃₈La₂₃ oxynitride with 18% N", "family": "silicate, aluminate and oxynitride glasses", "design": {"Al": 0, "Mg": 0, "Sr": 0, "La": 23, "Y": 38, "Sc": 0, "Ta": 0, "Ti": 0, "nitrogen": 18}, "nominal_atomic_percent": {"Si": 15.26, "Y": 14.87, "La": 9.0, "O": 49.91, "N": 10.96}, "method": "A learned potential (a NEP fitted to r²SCAN) cooled 16 melts of about 400 atoms from 3720 K at 7 K/ps in LAMMPS. Anions were kept from pairing in the melts, and any percentage of N in the name is of the anions. The densities and neighbours are the potential's, at 300 K, over the 16 that stayed amorphous. The mean coordination counts the anions around a cation, which lie within 3.2 Å of La, 2.1 Å of Si and 3 Å of Y, or 0.1 Å more for nitrogen. The neighbours are counted in the same way. The rest are means over small cells, which the potential quenched faster. r²SCAN in the DFT code relaxed the atoms without spin, in a cell whose volume the potential had set, and HSE06 was run on the result. A gap lies between a cell's highest filled and lowest empty levels at Γ, so tail and defect states count. The formation energy is from the elements' crystals and O₂ and N₂ molecules, with no correction. The quench is many orders of magnitude faster than any real melt's, and the glass has no hydrogen or pores, so a deposited film may be denser or lighter. This composition may crystallise, unmix or lose nitrogen when it is really melted.", "check_against_measurements": {"summary": "This method's density was compared with 56 measurements on bulk silicate, aluminate and oxynitride glasses, of which 23 were new after the potential's last refit. It was 4% low on average and 11% low at worst, in the only glass with Ta, and a change between two glasses was off by 3.7% (root mean square). Only one glass had Ti, and every one with nitrogen also had Mg, Sr, Sc, Y or La. The number density is the same quantity over the known mean mass, so it has the same errors. No deposited film was compared, and nor was any gap, formation energy or coordination number.", "properties": {"density": {"bar": "met", "least_change_taken_as_resolved": "8%"}, "number density": {"bar": "met", "least_change_taken_as_resolved": "8%"}}}, "density_g_per_cm3": {"mean": 4.661, "standard_error": 0.011}, "atoms_per_nm3": {"mean": 70.995, "standard_error": 0.18}, "mean_coordination": {"mean": 5.718, "standard_error": 0.018}, "formation_energy_ev_per_atom": {"mean": -3.082, "standard_error": 0.008}, "r2scan_gap_ev": {"mean": 3.311, "standard_error": 0.047}, "hse06_gap_ev": {"mean": 4.253, "standard_error": 0.046}, "each_glass_density_g_per_cm3": [4.655, 4.593, 4.666, 4.687, 4.666, 4.726, 4.707, 4.646, 4.657, 4.647, 4.573, 4.719, 4.71, 4.647, 4.646, 4.627], "neighbours": {"La": {"O": {"number": 6.14, "distance_angstrom": 2.577}, "N": {"number": 1.137, "distance_angstrom": 2.695}}, "Si": {"O": {"number": 2.708, "distance_angstrom": 1.653}, "N": {"number": 1.292, "distance_angstrom": 1.713}}, "Y": {"O": {"number": 5.579, "distance_angstrom": 2.365}, "N": {"number": 0.958, "distance_angstrom": 2.483}}}, "small_cells": {"asked": 6, "relaxed": 6, "with_hse06": 6, "whose_relaxation_ended_early": 0, "with_crystalline_order": 0}, "run_times": ["a learned potential's quench at 7 K/ps in LAMMPS, 4 melts to a run, 4 runs (399 to 401 atoms): 3,548 to 3,659 s each on 4 vCPUs (AMD EPYC).", "a learned potential's quench of 6 small cells in LAMMPS (79 atoms): 195 s on 4 vCPUs (AMD EPYC).", "r²SCAN relaxation, 6 runs (77 to 82 atoms): 33 to 61 s each on 16 vCPUs (Intel Xeon).", "r²SCAN single point, 6 runs (77 to 82 atoms): 8 to 16 s each on 16 vCPUs (Intel Xeon).", "HSE06 single point, 6 runs (77 to 82 atoms): 29 to 32 s each on 16 vCPUs (Intel Xeon)."]}